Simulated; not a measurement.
{"property": "core-level binding energies and their shifts (XPS)", "surface": "bare Pd(111)", "species": "SiHCl3 (trichlorosilane), after a reaction on the surface. It is split into Cl3Si (bonded to the surface's Pd) and H (bonded to the surface's Pd). Within the adsorbate 1 Si–H bond opened.", "structure_from": "r²SCAN+rVV10 in our DFT code relaxed it, after a search with a learned potential. That search was for the whole adsorbate and met this product on the way, so other products may lie lower, and the barrier to it wasn't calculated. In that functional it lies at -2.62 eV from the clean slab and the free adsorbate.", "series": ["Core levels of the products of the adsorption of the chlorosilanes on bare Pd(111), changing the number of Cl", "Core levels of the products of the adsorption of SiHCl3 on the close-packed faces of bare metals, changing the metal"], "slab": "The slab was cut from the bulk crystal, with 4 atomic layers. The lowest 2 are held at the bulk's places. Here its cell has 64 Pd, Si, H and 3 Cl in all, on 1.05 nm², which makes 0.95 of the added species per nm².", "definition": "A binding energy is the energy that takes one electron out of that atom's core shell, with the other electrons relaxed and the nuclei held, as in the main line of an X-ray photoelectron spectrum (XPS). It counts from the Fermi level. For a shift from a gas, the clean face's work function is added. A shift is this line less the other, so that a positive one is a higher binding energy. Its initial-state part is the change in the depth of the shell's Kohn–Sham level without a hole, and its final-state part is the rest, which is negative where the hole is better screened. Satellites, multiplets and vibrations are left out.", "method": "Plane-wave PAW DFT in VASP 6.6.1, in r²SCAN, RPBE and PBEsol, all on that one structure, with a cutoff of 450 eV, real-space projectors, Gaussian smearing of 0.15 eV, a shifted 3×3 mesh, and the Coulomb kernel cut off across the vacuum. The PAW files are Pd, Si_GW, H and Cl_GW. Each energy is the difference of two self-consistent total energies, with and without the hole (ΔSCF). The hole is spherical and has no spin, and the rest of the core is frozen. The runs have no spin. The electron goes to the Fermi level. Our own classical correction, for a charge and its mirror image with the calculated dipole, takes out the repulsion of the hole's periodic images. Charges are Bader's, from critic2, and count the hole's own. They're only a rough guide to a shift, since a hole makes its atom's basin swell, and the border between two atoms of one element moves easily. So a species' gain of Bader electrons overstates what the hole draws from the slab, most of all where its atom is bonded to the surface. A bond here is a distance within about 0.4 Å of the sum of two covalent radii. For H that is 0.3 Å, so a line's fragment may be named without an H that bridges to the surface.", "scale": "The calculation gives only differences, so each functional is made to match one measured line of each element, which no shift depends on: Si 2p3/2 at 107.1 eV in SiH4 gas (our estimate from the 107.3 eV that Ozaki et al., 2016 give for Si 2p, which we take for the doublet's centre); Cl 2p3/2 at 207.39 eV in HCl gas (as given by Beach, 1985); Pd 3d5/2 at 335.08 eV from the Fermi level in palladium (as given by NIST Technical Note 1289).", "known_errors": "Our lab check was on faces of metals, clean and with atoms or small molecules. r²SCAN missed 19 measured shifts of the substrate's own top atoms by 0.07 eV on average, or 20% of their mean size (RPBE by 0.06 eV and PBEsol by 0.06 eV), and by 0.1 at most, and had the right sign in 15 of the 15 of 0.2 eV or more. It missed 34 binding energies by 0.20 eV on average, or 0.05% (RPBE by 0.26 eV and PBEsol by 0.27 eV), and by 0.7 at most. In a change of those from one species or surface to another it missed by 0.29 eV, or 23% of the changes' mean size. That met our own marks. It had no case like this one, with such a species on this sort of substrate, so these values' errors may be larger. On the molecules by which we chose the PAW files, r²SCAN's shifts differed on average from those of all-electron PySCF, whose whole core relaxes, by 0.18 eV for Si (7%; 6 molecules; 0.11 eV in the final-state part alone), 0.09 eV for Cl (3%; 7 molecules; 0.03 eV in the final-state part alone) and 0.12 eV for Pd (in a shift of only 0.0; 2 molecules; 0.01 eV in the final-state part alone). In tests on Al, Cu or Ru, a line moved by 0.02 eV on average and 0.07 at most with the holes twice as far apart, at the same coverage (6 holes, in PBEsol); by 0.01 eV on average and 0.02 at most with a finer k-mesh (6 holes, in PBEsol); by 0.04 eV on average and 0.14 at most with a cutoff of 600 eV and exact projectors (6 holes, in r²SCAN). At the top of a tall species the holes' distance moved one by 0.11 eV. No thicker slab of a metal was tested. No shift of a surface species from a free molecule was checked against measurements, and such a one also has the error of the face's vacuum level. The lines are for this coverage, and include the field of the species in the other cells. In three PBEsol tests outside metals, a quarter of the coverage moved a line by 0.14 to 0.37 eV, or 14 to 27% of the species' change to the vacuum level. A line also depends on its structure: bonds 0.02 Å shorter moved one molecule's Hf 4f by 0.22 eV.", "substrate": {"about": "Its own lines are of a hole in a supercell of 64 atoms of the bulk crystal, at the slab's calculated lattice. The scales' crystals have lattices of their own, so even a pure metal's line can differ a little from the one that sets its scale.", "binding_energy_eV": {"Pd 3d5/2": {"r²SCAN": 335.09, "RPBE": 335.09, "PBEsol": 335.09}}, "clean_face's_work_function_eV": {"r²SCAN": 5.28, "RPBE": 5.08, "PBEsol": 5.4}, "work_function_with_the_species_in_r²SCAN_eV": 5.64}, "lines": [{"line": "Si 2p3/2", "atom": "Si1", "which_is": "Si in Cl3Si, bonded to 3 Cl, and to 3 Pd of the surface", "atoms_like_it_with_itself": 1, "bond_lengths_ang": {"Cl": [2.1, 2.1, 2.23], "surface Pd": [2.39, 2.39, 2.47]}, "height_over_the_clean_face's_outermost_heavy_atom_ang": 1.9, "binding_energy_eV": {"r²SCAN": 101.07, "RPBE": 101.04, "PBEsol": 101.05}, "shifts": [{"from": "free SiHCl3's Si bonded to H and 3 Cl", "eV": {"r²SCAN": -3.2, "RPBE": -3.2, "PBEsol": -2.94}, "initial-state_part_in_r²SCAN_eV": -0.08, "final-state_part_in_r²SCAN_eV": -3.12}], "in_r²SCAN": {"bader_charge_without_and_with_the_hole_e": [2.19, 1.35], "species'_gain_of_bader_electrons_with_the_hole": 1.19, "correction_for_the_hole's_images_already_included_eV": -0.01}}, {"line": "Cl 2p3/2", "atom": "Cl2", "which_is": "Cl in Cl3Si, bonded to Si, and to Pd of the surface", "atoms_like_it_with_itself": 1, "bond_lengths_ang": {"Si": [2.23], "surface Pd": [2.52]}, "height_over_the_clean_face's_outermost_heavy_atom_ang": 2.5, "binding_energy_eV": {"r²SCAN": 198.19, "RPBE": 198.23, "PBEsol": 198.22}, "shifts": [{"from": "free SiHCl3's Cl bonded to Si", "eV": {"r²SCAN": -3.13, "RPBE": -3.2, "PBEsol": -2.97}, "initial-state_part_in_r²SCAN_eV": 0.11, "final-state_part_in_r²SCAN_eV": -3.24}], "in_r²SCAN": {"bader_charge_without_and_with_the_hole_e": [-0.61, -0.05], "species'_gain_of_bader_electrons_with_the_hole": 0.6, "correction_for_the_hole's_images_already_included_eV": -0.02}}, {"line": "Cl 2p3/2", "atom": "Cl3", "which_is": "Cl in Cl3Si, bonded to Si", "atoms_like_it_with_itself": 2, "bond_lengths_ang": {"Si": [2.1]}, "height_over_the_clean_face's_outermost_heavy_atom_ang": 3.0, "binding_energy_eV": {"r²SCAN": 198.26, "RPBE": 198.3, "PBEsol": 198.26}, "shifts": [{"from": "free SiHCl3's Cl bonded to Si", "eV": {"r²SCAN": -3.06, "RPBE": -3.14, "PBEsol": -2.94}, "initial-state_part_in_r²SCAN_eV": -0.33, "final-state_part_in_r²SCAN_eV": -2.73}], "in_r²SCAN": {"bader_charge_without_and_with_the_hole_e": [-0.7, -0.05], "species'_gain_of_bader_electrons_with_the_hole": 0.58, "correction_for_the_hole's_images_already_included_eV": -0.05}}, {"line": "Pd 3d5/2", "atom": "Pd4", "which_is": "surface Pd bonded to H and 9 Pd, and to Si of the species", "atoms_like_it_with_itself": 1, "bond_lengths_ang": {"H": [1.84], "Pd": "2.74 to 2.85", "species Si": [2.47]}, "height_over_the_clean_face's_outermost_heavy_atom_ang": 0.1, "binding_energy_eV": {"r²SCAN": 335.51, "RPBE": 335.45, "PBEsol": 335.41}, "shifts": [{"from": "the substrate's own line", "eV": {"r²SCAN": 0.42, "RPBE": 0.37, "PBEsol": 0.33}, "initial-state_part_in_r²SCAN_eV": -0.1, "final-state_part_in_r²SCAN_eV": 0.52}], "in_r²SCAN": {"bader_charge_without_and_with_the_hole_e": [-0.09, 0.15], "correction_for_the_hole's_images_already_included_eV": 0.0}}, {"line": "Pd 3d5/2", "atom": "Pd5", "which_is": "surface Pd bonded to H and 9 Pd", "atoms_like_it_with_itself": 2, "bond_lengths_ang": {"H": [1.77], "Pd": "2.72 to 2.80"}, "height_over_the_clean_face's_outermost_heavy_atom_ang": 0.1, "binding_energy_eV": {"r²SCAN": 335.09, "RPBE": 335.06, "PBEsol": 335.03}, "shifts": [{"from": "the substrate's own line", "eV": {"r²SCAN": 0.0, "RPBE": -0.03, "PBEsol": -0.05}, "initial-state_part_in_r²SCAN_eV": -0.29, "final-state_part_in_r²SCAN_eV": 0.29}], "in_r²SCAN": {"bader_charge_without_and_with_the_hole_e": [0.01, 0.2], "correction_for_the_hole's_images_already_included_eV": 0.0}}, {"line": "Pd 3d5/2", "atom": "Pd6", "which_is": "surface Pd bonded to 9 Pd, and to Si of the species", "atoms_like_it_with_itself": 2, "bond_lengths_ang": {"Pd": "2.73 to 2.81", "species Si": [2.39]}, "height_over_the_clean_face's_outermost_heavy_atom_ang": 0.0, "binding_energy_eV": {"r²SCAN": 335.43, "RPBE": 335.38, "PBEsol": 335.34}, "shifts": [{"from": "the substrate's own line", "eV": {"r²SCAN": 0.35, "RPBE": 0.29, "PBEsol": 0.26}, "initial-state_part_in_r²SCAN_eV": -0.13, "final-state_part_in_r²SCAN_eV": 0.48}], "in_r²SCAN": {"bader_charge_without_and_with_the_hole_e": [-0.15, 0.09], "correction_for_the_hole's_images_already_included_eV": 0.0}}, {"line": "Pd 3d5/2", "atom": "Pd7", "which_is": "surface Pd bonded to 9 Pd, and to Cl of the species", "atoms_like_it_with_itself": 1, "bond_lengths_ang": {"Pd": "2.76 to 2.83", "species Cl": [2.52]}, "height_over_the_clean_face's_outermost_heavy_atom_ang": 0.1, "binding_energy_eV": {"r²SCAN": 335.01, "RPBE": 334.98, "PBEsol": 334.99}, "shifts": [{"from": "the substrate's own line", "eV": {"r²SCAN": -0.08, "RPBE": -0.1, "PBEsol": -0.1}, "initial-state_part_in_r²SCAN_eV": -0.18, "final-state_part_in_r²SCAN_eV": 0.1}], "in_r²SCAN": {"bader_charge_without_and_with_the_hole_e": [0.08, 0.25], "correction_for_the_hole's_images_already_included_eV": 0.0}}], "agreement_of_the_functionals": {"shifts_whose_sign_they_agree_on": 5, "shifts_whose_sign_they_disagree_on": 0, "other_shifts_within_0.1_eV_of_zero_in_one_or_more": 2, "their_mean_span": "0.14 eV, or 9% of the shifts' mean size"}, "clean_face's_top_atoms'_binding_energies_in_r²SCAN_eV": ["Pd bonded to 9 Pd, 0.0 Å deep: 334.83", "Pd bonded to 12 Pd, 2.2 Å deep: 335.02"], "structure": {"about": "In Å, with z along the outward normal. The atoms with lines are numbered, and the rest of the species and the slab's nearest atoms follow.", "cell_ang": [[11.004, 0.0, 0.0], [-5.502, 9.529, 0.0], [0.0, 0.0, 20.0]], "atoms": ["Si1 0.00 0.00 0.00", "Cl2 1.86 1.07 0.61", "Cl3 -1.40 1.09 1.12", "Pd4 -1.52 -0.88 -1.73", "Pd5 6.68 -0.88 -1.81", "Pd6 1.21 -0.92 -1.84", "Pd7 2.58 1.49 -1.76", "Cl 0.22 -1.74 1.15", "H 8.01 -1.72 -0.99", "Pd -0.20 1.51 -1.84", "Pd 3.96 -0.91 -1.85", "Pd 5.33 1.49 -1.84", "Pd 2.58 -3.29 -1.85", "Pd -0.15 -3.30 -1.83", "Pd 1.19 -2.49 -4.11", "Pd 8.07 1.51 -1.83", "Pd 3.96 3.88 -1.85", "Pd 2.57 -0.10 -4.10", "Pd 5.32 -0.11 -4.10", "Pd 1.20 3.88 -1.86", "Pd 5.31 -3.28 -1.85", "Pd 8.07 -0.10 -4.08", "Pd -0.19 -0.11 -4.09", "Pd 3.92 2.27 -4.07", "Pd -2.92 -3.30 -1.81", "Pd 6.70 -2.48 -4.09", "Pd 1.20 2.28 -4.10", "Pd -1.56 -2.48 -4.08"]}, "run_times": ["the ground state of a slab in VASP, in PBEsol and then RPBE and then r²SCAN (69 atoms): 2,970 s on 16 vCPUs (AMD EPYC).", "a core hole of a slab in VASP, in PBEsol and then RPBE and then r²SCAN, 7 runs (69 atoms): 1,189 to 1,835 s each on 16 vCPUs (AMD EPYC, Intel Xeon)."]}